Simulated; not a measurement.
{"formula": "C25H24AgN8O3P", "space_group": "P1", "property": "effective masses", "method": {"name": "r²SCAN+rVV10 without spin–orbit coupling or phonons, as the bare bands' conductivity masses, averaged over each edge's carriers at 300 K", "program": "The DFT code and BoltzTraP2 26.3.1"}, "notes": ["A carrier's mass is the harmonic mean over directions.", "The distance to the next band is the least at one k-point, among the states within 0.1 eV of the edge.", "A density-of-states mass gives the effective density of states at 300 K, and can lie under the conductivity mass where a band isn't parabolic.", "Values are capped at 50 mₑ. A heavier mass is only rough, and the interpolation's noise can make it far too light.", "Coordinates of k are in the reciprocal axes of the conventional cell.", "The remaining notes are on the crystal's structure and ground state.", "r²SCAN+rVV10 puts Cu's and Ag's filled d levels too high, so such a compound's gap is typically 0.6 to 1.1 eV too narrow, and can close."], "caution": "Some of these results are doubtful; see the notes after them.", "values": {"electron_mass_mₑ": 13, "electron_masses_by_direction_mₑ": {"at 6° from [1−10]": 6.8, "at 9° from [110]": 18, "at 9° from the normal to the ab plane": "over 50"}, "electron_density_of_states_mass_mₑ": 9.5, "effective_density_of_conduction_states_at_300_K_per_cm3": 7.4e+20, "conduction_bottom_at": "zone-boundary point k = (0, 0, 0.5)", "distance_to_the_next_conduction_band_eV": 0.04, "hole_mass_mₑ": "over 50", "hole_masses_by_direction_mₑ": {"at 8° from [1−10]": "over 50", "at 14° from the normal to the ab plane": "over 50", "at 16° from [110]": "over 50"}, "hole_density_of_states_mass_mₑ": 17, "effective_density_of_valence_states_at_300_K_per_cm3": 1.8e+21, "valence_top_at": "zone-boundary point k = (0.5, 0, 0.5)", "distance_to_the_next_valence_band_eV": 0.15}, "structure": {"cell": {"a": 8.112, "b": 8.931, "c": 10.357, "alpha": 75.56, "beta": 67.96, "gamma": 66.97}, "sites": [["Ag", "1a", -0.0044, -0.0025, -0.0022], ["C", "1a", 0.0219, 0.7879, 0.4612], ["C", "1a", 0.036, 0.1905, 0.3606], ["C", "1a", 0.0507, 0.3324, 0.3808], ["C", "1a", 0.0782, 0.8417, 0.3175], ["C", "1a", 0.1398, 0.6488, 0.5181], ["C", "1a", 0.1786, 0.634, 0.8676], ["C", "1a", 0.255, 0.755, 0.2325], ["C", "1a", 0.315, 0.5624, 0.4326], ["C", "1a", 0.3586, 0.1437, 0.9766], ["C", "1a", 0.3474, 0.0055, 0.5491], ["C", "1a", 0.3727, 0.616, 0.2898], ["C", "1a", 0.3788, 0.7528, 0.8142], ["C", "1a", 0.4369, 0.2122, 0.0425], ["C", "1a", 0.4312, 0.1058, 0.5654], ["C", "1a", 0.4337, 0.9146, 0.4358], ["C", "1a", 0.6026, 0.1138, 0.4691], ["C", "1a", 0.6038, 0.9236, 0.3385], ["C", "1a", 0.6471, 0.5532, 0.6591], ["C", "1a", 0.6902, 0.0222, 0.3558], ["C", "1a", 0.8073, 0.1316, 0.7449], ["C", "1a", 0.8446, 0.3296, 0.7954], ["C", "1a", 0.8813, 0.3457, 0.1874], ["C", "1a", 0.8919, 0.4882, 0.2098], ["C", "1a", 0.952, 0.1959, 0.2636], ["C", "1a", 0.9779, 0.4814, 0.3061], ["P", "1a", 0.923, 0.0158, 0.2355], ["O", "1a", 0.6763, 0.6232, 0.9706], ["O", "1a", 0.7288, 0.837, 0.9886], ["O", "1a", 0.7701, 0.7816, 0.7832], ["N", "1a", 0.2007, 0.7691, 0.8874], ["N", "1a", 0.2951, 0.0879, 0.9252], ["N", "1a", 0.3304, 0.5373, 0.7855], ["N", "1a", 0.4573, 0.6154, 0.7526], ["N", "1a", 0.724, 0.7479, 0.9149], ["N", "1a", 0.7149, 0.2609, 0.6752], ["N", "1a", 0.7401, 0.3864, 0.7081], ["N", "1a", 0.8899, 0.1681, 0.8207], ["H", "1a", 0.0495, 0.606, 0.9161], ["H", "1a", 0.0902, 0.0753, 0.4205], ["H", "1a", 0.0944, 0.6094, 0.6296], ["H", "1a", 0.1194, 0.3262, 0.4548], ["H", "1a", 0.2139, 0.9989, 0.6244], ["H", "1a", 0.3006, 0.7944, 0.1208], ["H", "1a", 0.3373, 0.2456, 0.1449], ["H", "1a", 0.3659, 0.1755, 0.6543], ["H", "1a", 0.4061, 0.4538, 0.4776], ["H", "1a", 0.3677, 0.8376, 0.4222], ["H", "1a", 0.4642, 0.3215, 0.9767], ["H", "1a", 0.4524, 0.8354, 0.8027], ["H", "1a", 0.5089, 0.5515, 0.2216], ["H", "1a", 0.5683, 0.1211, 0.0559], ["H", "1a", 0.6432, 0.5548, 0.5547], ["H", "1a", 0.6685, 0.1896, 0.4848], ["H", "1a", 0.6683, 0.8552, 0.2485], ["H", "1a", 0.7232, 0.631, 0.6578], ["H", "1a", 0.8167, 0.3514, 0.1106], ["H", "1a", 0.8133, 0.0083, 0.7447], ["H", "1a", 0.8329, 0.604, 0.1518], ["H", "1a", 0.877, 0.4086, 0.8391], ["H", "1a", 0.8853, 0.853, 0.5291], ["H", "1a", 0.9891, 0.5919, 0.3221]], "relaxed_in": "r²SCAN+rVV10", "starting_structure": "a measured one from the Crystallography Open Database"}, "ground_state": {"method": "r²SCAN+rVV10", "program": "dft", "energy_above_hull_meV_per_atom": 346, "magnetic_order": "none"}, "notes_on_the_results": {"notes": ["Electrons, whose edge lies at the zone-boundary point k = (0, 0, 0.5): 6.78 mₑ at 6° from [1−10], 17.5 at 9° from [110] and 52 at 9° from the normal to the ab plane, with a harmonic mean of 13.4. Their density-of-states mass, with all bands and valleys, is 9.54 mₑ. At the edge's own wavevector, the next band lies 0.15 eV higher. Among the states within 0.1 eV of the edge, that vertical distance falls to about 0.04 eV.", "Holes, whose edge lies at the zone-boundary point k = (0.5, 0, 0.5): 59 mₑ at 8° from [1−10], 120 at 14° from the normal to the ab plane and 370 at 16° from [110], with a harmonic mean of 110. Their density-of-states mass, with all bands and valleys, is 17.2 mₑ. At the edge's own wavevector, the next band lies 0.19 eV lower. Among the states within 0.1 eV of the edge, that vertical distance falls to about 0.15 eV.", "The remaining notes are on the crystal's structure and ground state.", "Its volume ends 5% smaller than in the measured structure from which it began. The calculation leaves out thermal and zero-point expansion."], "on_the_method": {"known_error": "We have no test on bands as narrow as its electrons' and holes', whose masses depend strongly on the functional, and whose real carriers often hop as small polarons."}}, "run_times": {"this_property": ["r²SCAN+rVV10 single point with band energies, 6 runs (62 atoms, 18 k-points): from 12 s (bands at 1 k-point) to 2.5 min (bands at 320 k-points) on 16 vCPUs (AMD EPYC), summing to 7.8 min.", "BoltzTraP2, band interpolation and Boltzmann transport (62 atoms, 7 bands, 308 irreducible k-points): 4 s on 4 vCPUs (AMD EPYC).", "Together these used 2.1 vCPU-hours."]}}